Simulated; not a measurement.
{"formula": "Ba3Ru2Sn7", "space_group": "Cmmm", "property": "relaxed structure and formation energy", "method": {"name": "r²SCAN", "program": "dft", "known_error": "On alloys and other crystals with few anions or none in our tests, it missed measured formation enthalpies by 0.05 eV per atom and volumes by 1.5% on average. Its competing phases and elements may have used any of our builds. Put on one zero, their energies agreed within 0.13 meV per atom in nine of ten, but about one magnetic run in fifty ended in another state."}, "notes": ["A learned potential took the relaxation's first steps, and DFT finished it. No distortion of lower symmetry was looked for, except any that an order of spins or orbitals brings, so the crystal may be unstable against one.", "The values with spin–orbit coupling rest on a further run, with no atom moved. All the others leave it out.", "The hull is built from a list of measured and predicted phases of these elements, in the same method. Most of those were relaxed by a learned potential and then loosely by DFT, which in a few left the potential's cell as it was.", "In our tests the cohesive energies of 22 transition metals missed by 0.4 eV per atom on average, and a compound carries its elements' errors in proportion.", "The states at the Fermi level are averaged over about 0.1 eV.", "A label such as Ba1 counts that element's sites, in the structure's order.", "The formation energy is relative to bcc Ba, hcp Ru and grey Sn.", "Our list of phases has no other structure of this formula, so none was compared.", "r²SCAN puts grey tin, the reference for Sn, about 0.1 eV per atom too far below white tin, the metal (against the real difference in Mehl et al., arXiv:2010.07168). So a metal's formation energy can be about 0.1 eV too high for each Sn atom, as our fit to measured intermetallics also finds, with a wide scatter. That changes its energy above the hull only where elemental Sn is a competing phase."], "structure": {"cell": {"a": 4.921, "b": 28.212, "c": 4.965}, "sites": [["Ba", "2a", 0, 0, 0], ["Ba", "4j", 0, 0.3156, 0.5], ["Ru", "4i", 0, 0.1235, 0], ["Sn", "2c", 0.5, 0, 0.5], ["Sn", "4i", 0, 0.2168, 0], ["Sn", "4i", 0, 0.4081, 0], ["Sn", "4j", 0, 0.089, 0.5]], "relaxed_in": "r²SCAN", "before_relaxation": {"source": "a calculated one from the Alexandria database", "space_group": "Cmmm", "cell": {"a": 4.942, "b": 28.407, "c": 4.976}, "sites": [["Ba", "2a", 0, 0, 0], ["Ba", "4j", 0, 0.3162, 0.5], ["Ru", "4i", 0, 0.1242, 0], ["Sn", "2c", 0.5, 0, 0.5], ["Sn", "4i", 0, 0.217, 0], ["Sn", "4i", 0, 0.4099, 0], ["Sn", "4j", 0, 0.0887, 0.5]]}}, "values": {"formation_energy_eV_per_atom": -0.425, "energy_above_hull_meV_per_atom": 118, "cohesive_energy_eV_per_atom": 3.89, "band_gap_eV": 0.0, "states_at_fermi_level_per_eV_per_atom": 0.57, "unenhanced_sommerfeld_coefficient_mJ_per_K2_per_mol_of_atoms": 1.35, "density_g_per_cm3": 6.96, "volume_Å3_per_atom": 28.72, "magnetic_order": "none", "formation_energy_with_spin_orbit_eV_per_atom": -0.427, "band_gap_with_spin_orbit_eV": 0.0, "states_at_fermi_level_with_spin_orbit_per_eV_per_atom": 0.59, "dimensions_of_bonding": 3, "is_polar": false, "nearest_neighbours_Å": {"Ru–Sn": 2.62, "Ba–Ru": 3.48, "Ba–Sn": 3.5}, "neighbours": {"Ba1": "2 Ru at 3.48 Å and 12 Sn (4 at 3.50, 4 at 3.53 and 4 at 3.58 Å)", "Ba2": "10 Sn at 3.60 to 3.73 Å and 4 Ru at 3.89 Å", "Ru": "5 Sn (2 at 2.62, 1 at 2.63 and 2 at 2.67 Å) and 5 Ba (1 at 3.48 and 4 at 3.89 Å)", "Sn1": "4 Ba at 3.50 Å and 8 Sn (4 at 3.52 and 4 at 3.59 Å) [cuboctahedron]", "Sn2": "1 Ru at 2.63 Å, 2 Sn at 3.09 Å and 6 Ba (4 at 3.61 and 2 at 3.73 Å)", "Sn3 and Sn4": "2 Ru at 2.62 to 2.67 Å (137 to 140° apart), 6 Sn at 3.50 to 3.59 Å and 4 Ba at 3.53 to 3.64 Å"}, "lowest_mixture_of_other_formulas": [{"formula": "BaSn2", "space_group": "P-3m1", "share_of_atoms": 0.75, "formation_energy_eV_per_atom": -0.696, "structure_is_from": "the Materials Project"}, {"formula": "Ru2Sn3", "space_group": "P-4c2", "share_of_atoms": 0.139, "formation_energy_eV_per_atom": -0.151, "structure_is_from": "the Materials Project"}, {"formula": "Ru", "share_of_atoms": 0.111}], "energy_above_that_mixture_meV_per_atom": 118}, "notes_on_the_results": {"notes": ["No lower state came from starting with parallel or opposed spins."]}, "run_times": {"relaxation_and_ground_state": ["The learned potential PET-MAD, first guess at the structure, which DFT may not use (12 atoms): 14 s on 4 vCPUs (AMD EPYC).", "r²SCAN single point, 7 runs (12 atoms): from 13 s (100 k-points, light settings) to 1.7 min (100 k-points, spin-polarised, light settings) on 4 vCPUs, summing to 5.8 min.", "r²SCAN single point, 6 runs: from 15 s (12 atoms, 280 k-points) to 20 s (24 atoms, 70 k-points, spin-polarised, light settings) on 16 vCPUs (AMD EPYC), summing to 1.7 min.", "r²SCAN relaxation (12 atoms, 120 k-points, 7 steps): 17 s on 16 vCPUs (AMD EPYC).", "r²SCAN single point with band energies (12 atoms, 160 k-points, bands at 150 k-points): 18 s on 16 vCPUs (AMD EPYC).", "r²SCAN single point with density of states (12 atoms, 72 k-points, 576-point k-mesh for the density of states): 16 s on 16 vCPUs (AMD EPYC).", "r²SCAN+SOC single point with density of states (12 atoms, 72 k-points, 576-point k-mesh for the density of states): 40 s on 16 vCPUs (AMD EPYC).", "Together these used 75 vCPU-minutes."]}}